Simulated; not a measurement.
{"formula": "SmCoSi2", "space_group": "Cmcm", "property": "surface energy and work function", "of": {"face": "(0 1 0)", "termination": "Si, with Sm at 1.04 Å beneath it as cut"}, "method": {"name": "r²SCAN on a slab", "program": "our DFT code", "known_error": "In our r²SCAN tests, work functions were 0.2 eV too low on average and up to 0.7 (37 faces of 16 crystals), and five elements' mean surface energies within 21% of measurement; compounds' are untested."}, "notes": ["The surface stress is rough: in our test on one face of a metal, it went from 0.8 to 1.9 N/m with the mesh and the thickness.", "The cut breaks 24.3 Sm–Si (3.19 Å) and 12.2 Si–Si (2.45 Å) bonds per nm², for the two new faces together.", "The slab is bare and stoichiometric. A learned potential (PET-OMat) chose its cut and starting positions, from which r²SCAN relaxed it. A reconstruction may have been missed, and no other thickness was tried.", "The remaining notes are on the crystal's structure and ground state.", "A real form can lie above another if it is made at high pressure or temperature. DFT can also misrank two forms, as r²SCAN puts rutile above anatase, and hcp Co above bcc.", "Sm is calculated as trivalent, with its 4f electrons held in the core, so their moment and levels are left out. Its PAW file is pslibrary's, regenerated with an added f projector that was set by agreement with VASP.", "r²SCAN puts the magnetic metals Cr, Fe and Co too low in energy beside many of their compounds, so one that has been made can seem unstable, most of all where that element is among its competing phases."], "values": {"surface_energy_J_per_m2": 1.73, "work_function_eV": 4.57, "tensile_surface_stress_averaged_over_directions_N_per_m": -2.0, "outer_atoms_move_out_from_slab_middle_A": {"Si": -0.27}}, "structure": {"cell": {"a": 4.096, "b": 16.216, "c": 4.013}, "sites": [["Sm", "4c", 0, 0.1077, 0.25], ["Co", "4c", 0, 0.319, 0.25], ["Si", "4c", 0, 0.4565, 0.25], ["Si", "4c", 0, 0.75, 0.25]], "relaxed_in": "r²SCAN", "starting_structure": "a calculated one from the Materials Project", "slab": {"atoms": 16, "thickness_A": 16.2, "surface_cell": {"a": 4.01, "b": 4.1, "gamma": 90.0}}}, "ground_state": {"method": "r²SCAN", "program": "our DFT code", "energy_above_hull_meV_per_atom": 15, "magnetic_order_without_4f_moments": "none"}, "notes_on_the_results": {"notes": ["The remaining notes are on the crystal's structure and ground state.", "The crystal lies 15 meV per atom above another structure of this formula, one from our own calculations in space group Pmmn."]}, "run_times": {"this_property": ["The learned potential PET-OMat, first guess at the structure, which DFT may not use (8 atoms): 10 s on 4 vCPUs (AMD EPYC).", "The learned potential PET-OMat, screening and relaxations of candidate slabs, 4 runs (at most 112 atoms): from 20 s (1 face) to 2.8 min (13 faces) on 16 vCPUs, summing to 4.3 min.", "Our DFT code, r²SCAN relaxation in a fixed cell, 3 runs (cell with vacuum): from 19 s (16 atoms, 81 k-points, 6 steps) to 40 s (24 atoms, 45 k-points, 4 steps) on 16 vCPUs (Intel Xeon), summing to 90 s.", "Our DFT code, r²SCAN single point, 6 runs: from 19 s (8 atoms, 1,568 k-points) to 49 s (16 atoms, 196 k-points, cell with vacuum) on 16 vCPUs, summing to 3.5 min.", "Together these used 2.5 vCPU-hours.", "These runs were for 3 cuts of its faces together."]}}